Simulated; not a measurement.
{"formula": "YRu2Ga2B", "space_group": "P4/mmm", "property": "electric field gradients and quadrupole couplings", "method": {"name": "r²SCAN", "program": "dft", "known_error": "In our tests on 74 crystals, 83 quadrupole couplings of various elements lay typically 10% from the measured ones, and within 25% four times in five, though small ones can be far off."}, "notes": ["The gradients are for atoms at rest. Vzz is the tensor's principal value of largest size. A coupling is the size of eQVzz/h, for the isotope's tabulated quadrupole moment Q (Stone, IAEA, INDC(NDS)-0833, 2021)."], "caution": "Some of these results are doubtful; see the notes after them.", "values": {"sites": {"Y": {"Vzz_1e21_V_per_m2": -7.45, "asymmetry": 0.0}, "Ru": {"Vzz_1e21_V_per_m2": -6.81, "asymmetry": 0.42, "isotope": "101Ru", "quadrupole_coupling_size_MHz": 75.8, "highest_NQR_line_MHz": 22.0}, "Ga": {"Vzz_1e21_V_per_m2": -2.08, "asymmetry": 0.0, "Vzz_axis": "along c (towards a neighbouring Ga)", "isotope": "69Ga", "quadrupole_coupling_size_MHz": 8.61, "highest_NQR_line_MHz": 4.31}, "B": {"Vzz_1e21_V_per_m2": 1.59, "asymmetry": 0.0, "isotope": "11B", "quadrupole_coupling_size_MHz": 1.56, "highest_NQR_line_MHz": 0.779}}}, "structure": {"cell": {"a": 4.159, "c": 5.408}, "sites": [["Y", "1a", 0, 0, 0], ["Ru", "2e", 0, 0.5, 0.5], ["Ga", "2h", 0.5, 0.5, 0.2284], ["B", "1b", 0, 0, 0.5]], "relaxed_in": "r²SCAN", "starting_structure": "a calculated one, made by putting other elements into a structure from the Materials Project or the Crystallography Open Database and relaxing it with the learned potential PET-OMat"}, "ground_state": {"method": "r²SCAN", "program": "dft", "energy_above_hull_meV_per_atom": 0, "magnetic_order": "none"}, "notes_on_the_results": {"notes": ["By Löwdin's projections, Ga's p orbital along the axis of Vzz holds 0.77 electrons, and the two across it 0.77 each on average. These counts move charge from anions to cations, so they compare only between sites with like neighbours, and to about 0.03 electron. In our tests an imbalance of under 0.2 electron followed the gradient poorly.", "At Y, Ru and B, a coarser mesh of k-points may change the gradient by up to a quarter, or by 0.04 × 10²¹ V/m² where it is small."]}, "run_times": {"this_property": ["r²SCAN single point with electric field gradients (6 atoms, 4,312 k-points): 11 s on 16 vCPUs (AMD EPYC).", "r²SCAN single point with electric field gradients (6 atoms, 1,936 k-points): 21 s on 4 vCPUs (AMD EPYC).", "r²SCAN single point (6 atoms, 972 k-points): 16 s on 4 vCPUs (AMD EPYC).", "Together these used 5.4 vCPU-minutes."]}}